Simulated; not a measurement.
{"formula": "Tl2YNpSe4", "space_group": "P2/m", "property": "magnetic ground state among collinear orders", "method": {"name": "r²SCAN+rVV10", "program": "dft", "known_error": "On compounds of Ce, Yb and the actinides in our tests, it told rightly whether a magnet has a net moment or is an antiferromagnet in 29 of 41, and gave moments to 30 of 43 that have no magnetic order."}, "notes": ["The moments are spins alone, and a site's is that within a sphere whose radius is about 0.4 of its atom's shortest bond.", "A label such as Se2 counts that element's sites, in the structure's order.", "The values with spin–orbit coupling rest on a further run, with no atom moved and the spins started along c. All the others leave it out. A small change in an actinide's spin doesn't show that the coupling matters little.", "A partly filled 5f shell has several states in r²SCAN, and a calculation can end in one that is up to 0.1 eV per atom above the lowest, with another gap and another ranking of the magnetic orders.", "The moments on neptunium are the spins alone, without the orbital moment, which opposes the spin and is usually as large or larger. The real moments on neptunium, and their order, may be quite different, or they may vanish.", "r²SCAN puts the filled 5f levels of neptunium too high and the empty ones too low, so the real gap may be much wider than r²SCAN's.", "With spin–orbit coupling a gap in r²SCAN+rVV10 is usually too narrow, so it needn't be nearer the real one than the gap without."], "caution": "Some of these results are doubtful; see the notes after them.", "values": {"magnetic_order": "antiferromagnetic", "kind_of_order_is_decided_in_this_method": true, "net_moment_μB_per_formula_unit": 0.0, "site_moments_μB": {"Np": [3.7, -3.7], "Se2": [0.03, -0.03]}, "with_spin_orbit": {"sizes_of_spin_moments_μB": {"Np": 3.55}}, "without_it_on_the_same_k_points": {"sizes_of_spin_moments_μB": {"Np": 3.7}}, "list_of_orders": [{"order": "the ground state's order (spins opposed in none of the Np–Np pairs at 4.20 Å, all at 7.29 Å and none at 8.03 Å)", "energy_meV_per_magnetic_atom": -1.4}, {"order": "spins opposed in none of the Np–Np pairs at 4.20 Å, all at 7.29 Å and all at 8.03 Å", "energy_meV_per_magnetic_atom": -1.0}, {"order": "spins opposed in none of the Np–Np pairs at 4.20 Å, none at 7.29 Å and all at 8.03 Å", "energy_meV_per_magnetic_atom": -0.5}, {"order": "parallel spins", "energy_meV_per_magnetic_atom": 0}, {"order": "spins opposed in all of the Np–Np pairs at 4.20 Å, none at 7.29 Å and all at 8.03 Å", "energy_meV_per_magnetic_atom": 3.0}]}, "structure": {"cell": {"a": 7.291, "b": 4.202, "c": 8.03, "beta": 107.56}, "sites": [["Tl", "1a", 0, 0, 0], ["Tl", "1e", 0.5, 0.5, 0], ["Y", "1f", 0, 0.5, 0.5], ["Np", "1g", 0.5, 0, 0.5], ["Se", "2m", 0.2301, 0, 0.707], ["Se", "2n", 0.2575, 0.5, 0.2908]], "relaxed_in": "r²SCAN+rVV10", "starting_structure": "a calculated one from the Alexandria database"}, "ground_state": {"method": "r²SCAN+rVV10", "program": "dft", "energy_above_hull_meV_per_atom": 3}, "notes_on_the_results": {"notes": ["By their coarse meshes of k-points, the list's energies can be several meV off.", "Spins are parallel out to 4.20 Å, and opposed in all of the Np–Np pairs at 7.29 Å and in none at 8.03 Å. The spins form alternating (100) layers, 7.0 Å apart.", "This is the lowest state found from nine collinear starts. The list's distances and energies, per Np, are from rougher runs with fewer k-points, on the structure relaxed from parallel spins. With the full k-points, and relaxed only where that promised a gain, this state lies 1.3 meV per Np below parallel spins. Relaxing this order promised next to no gain, so its structure is the one to which the parallel start relaxed. The list leaves out further states, from +3.9 up."]}}